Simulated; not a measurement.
{"formula": "Hf4PSe5", "space_group": "C2/m", "property": "Bader charges", "method": {"name": "r²SCAN, with Bader's analysis of the density", "program": "our DFT code", "known_error": "In our tests on over 100 crystals, our DFT code's and VASP's mean charges of an element differed by 0.01 e in the median, and by about 0.3 e at most, in perchlorates, where our DFT code's match a calculation with all the electrons."}, "notes": ["Sites are numbered by element in the order of the structure's list, and are given only where an element's atoms differ by 0.05 e or more.", "A Bader charge is not an oxidation state: in a salt it's usually smaller, and in an alloy it also counts how the atoms share the space.", "Our own script averages the atoms' charges, and gives any maximum of the density on a bond between two like atoms of a non-metal or metalloid to those atoms.", "Electrons between the atoms, as in an electride, count as an atom's unless the density has a maximum there.", "The values leave out spin–orbit coupling."], "structure": {"cell": {"a": 16.412, "b": 3.712, "c": 7.556, "beta": 102.48}, "sites": [["Hf", "4i", 0.1581, 0, 0.0803], ["Hf", "4i", 0.499, 0, 0.7672], ["P", "2a", 0, 0, 0], ["Se", "2c", 0, 0, 0.5], ["Se", "4i", 0.3299, 0, 0.1751], ["Se", "4i", 0.3341, 0, 0.6669]], "relaxed_in": "r²SCAN", "starting_structure": "a calculated one from the Alexandria database"}, "values": {"mean_charges_e": {"Hf": 1.91, "P": -2.06, "Se": -1.11}, "charges_of_unlike_sites_e": {"Hf1": 1.94, "Hf2": 1.87, "Se1": -1.17, "Se2": -1.16, "Se3": -1.04}, "mean_basin_volumes_Å3": {"Hf": 13.4, "P": 22.8, "Se": 29.6}}, "ground_state": {"method": "r²SCAN", "program": "our DFT code", "energy_above_hull_meV_per_atom": 36, "magnetic_order": "none"}, "run_times": {"this_property": ["Our DFT code, r²SCAN single point with Bader charges (10 atoms, 450 k-points): 21 s on 16 vCPUs (AMD EPYC)."]}}